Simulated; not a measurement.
{"formula": "Cs3InCl4", "space_group": "Cmcm", "property": "band gap", "method": {"name": "HSE06, without phonons or spin–orbit coupling, but for the values that name the coupling", "program": "dft", "known_error": "In our tests on 31 oxides and halides of Zn, Cd, Ga, In, Ge, Sn or Sb, HSE06's gap was nearly always narrower than the measured one, by 0.55 eV on average."}, "notes": ["HSE06's band edges were sought on its k-mesh, at points where the ground state's bands lie at or near their edges, and where its own levels pointed to a narrower gap. So a place that symmetry doesn't fix is usually taken from those bands, and is only rough.", "Coordinates of k are in the reciprocal axes of the conventional cell."], "caution": "The crystal's structure or ground state is in some doubt; see the notes after the results.", "structure": {"cell": {"a": 11.36, "b": 8.285, "c": 11.431}, "sites": [["Cs", "4c", 0, 0.0752, 0.25], ["Cs", "8e", 0.2635, 0, 0], ["In", "4c", 0, 0.5941, 0.25], ["Cl", "8f", 0, 0.2346, 0.527], ["Cl", "8g", 0.2276, 0.7592, 0.25]], "relaxed_in": "r²SCAN+rVV10", "starting_structure": "a calculated one from the Alexandria database"}, "values": {"band_gap_eV": 3.95, "gap_type": "indirect", "valence_top_at": "near k = (1, 0, 0.44)", "conduction_bottom_at": "zone-boundary point k = (0.5, 0.5, 0)", "least_direct_gap_eV": 4.19, "least_direct_gap_at": "near k = (0, 0.75, 0)", "band_gap_with_spin_orbit_eV": 3.93}, "ground_state": {"method": "r²SCAN+rVV10", "program": "dft", "energy_above_hull_meV_per_atom": 34, "band_gap_eV": 3.49, "magnetic_order": "none"}, "notes_on_the_results": {"notes": ["The gap with spin–orbit coupling is HSE06's, less the 0.02 eV that the coupling takes from the gap in r²SCAN on this structure.", "The remaining notes are on the crystal's structure and ground state.", "The crystal's relaxation moved far from the starting structure."]}, "run_times": {"this_property": ["HSE06 single point with band energies (16 atoms, 16 k-points, bands at 5 k-points): 24 s on 16 vCPUs (Intel Xeon).", "r²SCAN single point, 2 runs (16 atoms): 12 s (18 k-points) and 27 s (96 k-points) on 4 vCPUs (Intel Xeon).", "r²SCAN single point with band energies, 2 runs (16 atoms, 18 k-points): 6 s (bands at 41 k-points) and 7 s (bands at 25 k-points) on 16 vCPUs.", "r²SCAN single point with band energies (16 atoms, 18 k-points, bands at 8 k-points): 16 s on 4 vCPUs (Intel Xeon).", "r²SCAN+SOC single point with band energies (16 atoms, 18 k-points, with a search for the band edges over many further k-points): 27 s on 16 vCPUs (Intel Xeon).", "Together these used 21 vCPU-minutes.", "Of these, the runs added for a study of the band edges with spin–orbit coupling (methods run: r²SCAN, r²SCAN+SOC) used 14 vCPU-minutes.", "A calculation may also rest on runs that weren't added for it."]}}